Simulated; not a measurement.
{"formula": "ScNiAl2", "space_group": "Cmcm", "property": "surface energy and work function", "of": {"face": "(0 1 0)", "termination": "Sc, with 2 Al at 0.78 Å beneath it as cut"}, "method": {"name": "r²SCAN on a slab", "program": "dft", "known_error": "In our r²SCAN tests, work functions were 0.2 eV too low on average and up to 0.7 (37 faces of 16 crystals), and five elements' mean surface energies within 21% of measurement; compounds' are untested."}, "notes": ["The slab has no spin, so any moment that Ni would take up at the face is left out.", "The surface stress is rough: in our test on one face of a metal, it went from 0.8 to 1.9 N/m with the mesh and the thickness.", "The cut breaks 30.1 Sc–Al (3.14 Å), 7.5 Al–Al (2.90 Å), 7.5 Sc–Ni (2.63 Å) and 7.5 Sc–Sc (3.56 Å) bonds per nm², for the two new faces together.", "The slab is bare and stoichiometric. A learned potential (PET-OMat) chose its cut and starting positions, from which r²SCAN relaxed it. A reconstruction may have been missed, and no other thickness was tried."], "structure": {"cell": {"a": 3.99, "b": 9.498, "c": 6.656}, "sites": [["Sc", "4c", 0, 0.0662, 0.25], ["Ni", "4c", 0, 0.7897, 0.25], ["Al", "8f", 0, 0.3518, 0.0513]], "relaxed_in": "r²SCAN", "starting_structure": "a calculated one from the Materials Project", "slab": {"atoms": 24, "thickness_A": 14.2, "surface_cell": {"a": 3.99, "b": 6.66, "gamma": 90.0}}}, "values": {"surface_energy_J_per_m2": 1.64, "work_function_eV": 3.2, "tensile_surface_stress_averaged_over_directions_N_per_m": 0.1, "outer_atoms_move_out_from_slab_middle_A": {"Sc": -0.2}}, "ground_state": {"method": "r²SCAN", "program": "dft", "energy_above_hull_meV_per_atom": 0, "magnetic_order": "none"}, "run_times": {"this_property": ["The learned potential PET-OMat, first guess at the structure, which DFT may not use (8 atoms): 9 s on 4 vCPUs (Intel Xeon).", "The learned potential PET-OMat, screening and relaxations of candidate slabs, 3 runs (at most 112 atoms): from 25 s (1 face) to 2.4 min (13 faces) on 16 vCPUs, summing to 3.3 min.", "r²SCAN relaxation in a fixed cell, 3 runs (cell with vacuum, 4 steps): from 23 s (24 atoms, 60 k-points) to 25 s (16 atoms, 100 k-points) on 16 vCPUs (AMD EPYC), summing to 72 s.", "r²SCAN single point, 6 runs: from 10 s (8 atoms, 1,764 k-points) to 32 s (8 atoms, 1,666 k-points) on 16 vCPUs (AMD EPYC), summing to 2.0 min.", "Together these used 1.8 vCPU-hours.", "These runs were for 3 cuts of its faces together."]}}